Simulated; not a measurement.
{"formula": "CsCdP3O9", "space_group": "Pnma", "property": "point defect", "of": {"defect": "Fe on Cd's site"}, "method": {"name": "r²SCAN supercell at one k-point, searched from several starting structures in PBEsol, corrected for its size, and set against HSE06's band edges", "program": "VASP 6.6.1, with our DFT code for the band edges and the permittivity, and pydefect 0.10.1 for the correction", "known_error": "Twenty-nine levels of Ti to Cu, nearly all in tetrahedral semiconductors, were 0.2 eV from measured ones on average, but both in gaps of over 3.5 eV were 0.8 too high; formation energies were 0.5 eV off for Schottky and Frenkel pairs, nearly all in halides, and a like calculation of neutral oxygen vacancies was 0.8 eV off."}, "notes": ["Charges from +4 to −2 were calculated, in a supercell of 112 atoms whose images lie 12.2 Å apart. There, at one mean-value k-point, away from Γ, VASP relaxed 33 defect structures with PBEsol, and then, with r²SCAN, the best at each charge that the defect held. A relaxation stops, often at its first step in the second functional, once it is predicted to gain under 4 meV more in the first or 8 meV in the second, and that gain is counted. One that runs out of steps may have up to 50 meV left. The size correction (after Kumagai and Oba) uses a static permittivity of 5.2 to 6.8 by axis.", "An electron that might trap itself beside it wasn't sought. Only the nearest neighbours are listed, so longer bonds may be left out.", "The remaining notes are on the crystal's structure and ground state.", "The gap in r²SCAN is typically 20 to 30% too narrow, by our tests."], "caution": "Some of these results are doubtful; see the notes after them.", "values": {"stable_charges": null, "transition_levels": null, "formation_energy_with_fermi_level_at_valence_band_top_eV": null, "formation_energy_with_fermi_level_in_mid_gap_eV": null}, "structure": {"cell": {"a": 9.622, "b": 7.533, "c": 12.69}, "sites": [["Cs", "4c", 0.1141, 0.25, 0.0838], ["Cd", "4c", 0.4857, 0.25, 0.7212], ["P", "4c", 0.2042, 0.25, 0.5412], ["P", "8d", 0.2479, 0.0517, 0.3506], ["O", "4c", 0.0966, 0.25, 0.6237], ["O", "4c", 0.293, 0.25, 0.3159], ["O", "4c", 0.3553, 0.25, 0.5681], ["O", "8d", 0.121, 0.049, 0.8679], ["O", "8d", 0.1431, 0.5143, 0.2744], ["O", "8d", 0.1735, 0.0852, 0.4624]], "relaxed_in": "r²SCAN", "starting_structure": "a measured one from the Crystallography Open Database"}, "ground_state": {"method": "r²SCAN", "program": "our DFT code", "energy_above_hull_meV_per_atom": 0, "magnetic_order": "none"}, "notes_on_the_results": {"notes": ["The band edges are HSE06's, by our DFT code, 6.4 eV apart. Aligned by the mean electrostatic potential, HSE06's valence-band top lies 0.84 eV below r²SCAN's, and its conduction-band bottom 0.32 eV above r²SCAN's, whose gap is 5.26 eV with the supercell's settings. Unless it is said below, a deep level stays put while those edges move, so its depth changes by that edge's shift.", "The defect's levels aren't settled, since at a charge of +3, −1 and −2 a run didn't finish or didn't settle.", "The study goes on without counting those runs of the defect, so none of the numbers below is settled. That leaves no calculated state at a charge of +3, −1 and −2, though one there may be stable. It may lie far lower, so any formation energy below may be far too high, and any charge beyond those that were calculated is a guess. As the Fermi level rises through the gap, the defect's charge goes from +1 to 0. (+1/0) lies 3.05 eV above the valence-band top and 3.37 eV below the conduction-band bottom.", "At a charge of 0, with four unpaired electrons and 95% of the atoms' spin on one Fe, it has 6 O at 2.09 to 2.21 Å, where Cd had 6 O at 2.24 to 2.31 Å. At a charge of +1, with five unpaired electrons and 87% of the atoms' spin on one Fe, it has 6 O at 2.01 to 2.07 Å, where Cd had 6 O at 2.24 to 2.31 Å.", "Formation energy, not settled: 0.26 eV with the Fermi level in mid-gap (−2.79 eV at the valence-band top and 0.26 eV at the conduction-band bottom), under the conditions of growth that favour the defect most, with chemical potentials, counted from the elements at 0 K, of −0.72 eV for Fe and −0.98 eV for Cd, in equilibrium with solid CsPO₃ from the Materials Project, solid FeP₂ from the Materials Project, solid CsFe₂P₆O₁₈ (structure by analogy) and solid CsFeP₂O₇ from the Materials Project. Where the energy is below zero, the defect would form until it had moved the Fermi level.", "At a charge of +1 the defect can capture an electron from the conduction-band bottom, which frees 3.37 eV. Its luminescence isn't settled, since its levels aren't, so these numbers are only for information. The atoms then move, by 4.4 amu^½ Å in mass-weighted distance, and give 1.09 eV to phonons, so the emission peaks at 2.28 eV. Of that relaxation, 0.37 eV is the correction for the cell's size, mostly for the ions' polarisation beyond it. The motion and its forces are only those within the cell. By the forces that set off that motion, the phonons' mean energy is 92 meV, and so the Huang–Rhys factor is 12. That makes the band 0.75 eV wide at half its height in the cold, and 0.77 eV at 300 K. The two states' parabolas cross 1.2 eV up, which is the classical barrier to capture without light. Any error in HSE06's gap passes into these energies.", "At a charge of +3, −1 and −2 at least one starting structure didn't settle, or rearranged the whole cell, and is left out. Where Fe has a partly filled d or f shell, its levels are less sure, since r²SCAN misplaces such a shell. At a charge of +2 a state with four unpaired electrons lay lowest in PBEsol, but had some of its charge in a band. So the one that was kept, with two unpaired electrons, may be an excited state, and that charge more stable than it seems."]}, "run_times": {"this_property": ["Our DFT code, r²SCAN single point (56 atoms, 12 k-points): 29 s on 4 vCPUs (AMD EPYC).", "Our DFT code, HSE06 single point with band energies (56 atoms, 8 k-points, bands at 1 k-point): 3.2 min on 32 vCPUs (AMD EPYC).", "Our DFT code, r²SCAN single point with band energies (56 atoms, 24 k-points, bands at 4 k-points): 18 s on 16 vCPUs (AMD EPYC).", "Our DFT code, r²SCAN DFPT Γ-point phonons, permittivity and Born charges with their ground state (56 atoms, 12 k-points, further k-points of its own for the field's response): 4.2 min on 16 vCPUs (AMD EPYC).", "pydefect, finite-size charge corrections, 28 runs: 2 to 4 s each on 4 vCPUs, summing to 67 s.", "Its runs, timed or not, include those on the perfect crystal, and any on an element, but not those behind its hull of competing phases."]}}